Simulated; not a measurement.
{"formula": "TlFeO2Br2", "space_group": "Pmm2", "property": "effective masses", "method": {"name": "r²SCAN+U+rVV10 without spin–orbit coupling or phonons, as the bare bands' conductivity masses, averaged over each edge's carriers at 300 K", "program": "The DFT code and BoltzTraP2 26.3.1", "known_error": "We have no test on magnets, whose masses depend strongly on the functional and the U."}, "notes": ["The layers lie in the ab plane.", "A carrier's mass is the harmonic mean over directions.", "The distance to the next band is the least at one k-point, among the states within 0.1 eV of the edge.", "Spin–orbit coupling on its heavy atoms can change the masses markedly.", "The moments are held in their order, which a real crystal may have lost at 300 K. Another order, even of nearly the same energy, can halve or double a heavy mass.", "These masses can depend strongly on the U, and with the same U two codes differed by a quarter in one of our tests. Real carriers in such a crystal may hop as small polarons, which are left out.", "The remaining notes are on the crystal's structure and ground state.", "In our tests on oxides, the gap in r²SCAN with a U missed measured ones by 0.5 eV on average, and was about as often too wide as too narrow.", "r²SCAN+U+rVV10 can choose the wrong magnetic order, or give one to a crystal that really has none."], "values": {"electron_mass_mₑ": 0.51, "electron_masses_by_direction_mₑ": {"along c": 0.49, "along a": 0.51, "along b": 0.55}, "electron_mass_within_layers_mₑ": 0.53, "electron_density_of_states_mass_mₑ": 0.46, "effective_density_of_conduction_states_at_300_K_per_cm3": 7.9e+18, "distance_to_the_next_conduction_band_of_its_spin_eV": 0.41, "hole_mass_mₑ": 1.8, "hole_masses_by_direction_mₑ": {"along b": 1.1, "along a": 1.8, "along c": 6.9}, "hole_mass_within_layers_mₑ": 1.3, "hole_density_of_states_mass_mₑ": 4.8, "effective_density_of_valence_states_at_300_K_per_cm3": 2.6e+20, "distance_to_the_next_valence_band_of_its_spin_eV": 0.0}, "structure": {"cell": {"a": 3.6, "b": 3.882, "c": 8.664}, "sites": [["Tl", "1a", 0, 0, 0], ["Fe", "1d", 0.5, 0.5, 0.2377], ["O", "1b", 0, 0.5, 0.105], ["O", "1c", 0.5, 0, 0.1812], ["Br", "1b", 0, 0.5, 0.4496], ["Br", "1c", 0.5, 0, 0.7675]], "relaxed_in": "r²SCAN+U+rVV10 (U = 2.5 eV on Fe)", "starting_structure": "a calculated one from the Open Quantum Materials Database"}, "ground_state": {"method": "r²SCAN+U+rVV10", "program": "dft", "energy_above_hull_meV_per_atom": 156, "magnetic_order": "antiferromagnetic"}, "notes_on_the_results": {"notes": ["The magnetic cell is twice as large as the crystal's primitive cell. That folds the bands, so the next band can be the same one, brought from another wavevector."]}, "run_times": {"this_property": ["r²SCAN+U+rVV10 single point with band energies, 6 runs (12 atoms, 192 k-points, spin-polarised): from 20 s (bands at 50 k-points) to 76 s (bands at 320 k-points) on 16 vCPUs (Intel Xeon), summing to 4.0 min.", "BoltzTraP2, band interpolation and Boltzmann transport (12 atoms, 12 bands, 638 irreducible k-points): 24 s on 4 vCPUs (AMD EPYC).", "Together these used 66 vCPU-minutes."]}}